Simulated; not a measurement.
{"material": "amorphous C₆₇Si₂₂H₁₁ at 2.117 g/cm³", "nominal_atomic_percent": {"C": 67.0, "H": 11.0, "Si": 22.0}, "how_its_cells_were_made": "Learned potentials (NEPs) cooled 6 melts of about 109 atoms (starting temperature 3700 to 4000 K) at 34 to 130 K/ps, at the stated density. Of several coolings of each, the amorphous one of lowest energy was annealed by the learned potential PET-MAD. The amorphous ones were 5 from NEP89. VASP, in r²SCAN+rVV10 without spin, then relaxed each glass's atoms at 0 K. Springs hindered gas molecules from forming while it was hot. The density is an input. So fast a quench leaves far more dangling bonds than a real film has, and the composition may really crystallise or unmix.", "remarks": ["Some of these results are doubtful; see the notes after them."], "cell": "Number 5 of 5. One cell's values scatter about the glass's.", "atoms_in_the_cell": {"C": 73, "H": 12, "Si": 24}, "structure": {"method": "A learned potential's quench, last relaxed in r²SCAN+rVV10 by our DFT code.", "cubic_cell_side_angstrom": 10.703, "positions_angstrom": {"C": [[0.78, 0.77, 8.46], [10.41, 10.45, 1.17], [8.24, 2.36, 3.89], [7.05, 6.71, 3.54], [9.32, 2.0, 3.15], [7.56, 9.87, 5.63], [6.99, 8.28, 3.67], [1.33, 9.77, 6.74], [7.97, 9.78, 1.88], [2.26, 9.42, 5.79], [3.24, 4.35, 9.49], [9.46, 7.97, 2.84], [7.04, 5.08, 1.57], [9.96, 2.87, 2.11], [8.14, 8.74, 2.71], [3.48, 6.9, 0.1], [6.89, 10.42, 10.13], [7.27, 8.58, 5.17], [10.69, 6.0, 1.82], [7.84, 1.48, 4.92], [8.89, 10.32, 0.88], [1.32, 3.03, 2.61], [7.67, 3.68, 3.55], [0.24, 3.85, 2.81], [9.47, 10.52, 4.24], [6.13, 9.96, 9.1], [0.0, 5.31, 3.12], [0.54, 1.99, 1.76], [6.42, 0.92, 6.84], [6.61, 9.35, 7.82], [4.83, 5.35, 5.71], [4.27, 2.09, 2.18], [2.78, 7.82, 0.91], [0.29, 0.57, 2.36], [7.98, 4.14, 2.12], [1.09, 0.43, 7.16], [6.59, 4.75, 0.27], [8.92, 3.53, 1.27], [5.46, 6.9, 1.61], [8.29, 0.15, 4.9], [8.33, 10.52, 10.34], [3.52, 8.34, 2.02], [7.75, 3.39, 7.82], [3.13, 9.17, 3.17], [0.62, 10.47, 9.5], [0.63, 9.08, 9.46], [6.53, 6.2, 2.24], [0.84, 6.23, 10.32], [6.89, 3.54, 8.91], [5.35, 5.27, 10.52], [0.81, 1.69, 0.32], [4.63, 4.46, 9.58], [0.44, 0.41, 0.07], [0.52, 5.4, 0.67], [10.16, 7.38, 1.59], [7.01, 1.86, 6.01], [5.48, 8.75, 3.33], [6.73, 8.01, 7.5], [6.87, 10.28, 6.78], [5.42, 3.54, 8.74], [7.43, 3.91, 10.14], [9.96, 0.79, 3.38], [9.17, 3.46, 8.02], [4.88, 8.01, 2.24], [8.79, 3.59, 10.48], [6.85, 7.64, 6.13], [9.71, 3.34, 9.35], [2.65, 3.16, 8.82], [2.34, 1.09, 4.43], [7.02, 3.27, 6.45], [4.77, 6.38, 0.47], [0.43, 5.55, 6.2], [4.43, 9.52, 3.9]], "H": [[6.59, 7.25, 8.26], [4.58, 2.96, 1.57], [3.89, 1.32, 1.5], [6.57, 3.66, 3.62], [9.39, 7.3, 0.8], [4.37, 7.68, 7.31], [6.3, 0.1, 0.26], [0.83, 4.37, 0.68], [8.95, 0.07, 9.48], [6.97, 10.22, 1.89], [5.16, 1.69, 2.68], [0.03, 9.41, 1.35]], "Si": [[1.32, 5.8, 4.54], [4.23, 10.27, 9.15], [4.19, 1.99, 9.18], [10.19, 3.87, 6.37], [3.79, 6.83, 6.24], [3.62, 10.61, 5.25], [8.07, 4.4, 5.34], [1.59, 10.34, 3.43], [9.96, 7.14, 6.04], [3.3, 4.39, 4.93], [4.58, 0.85, 7.15], [10.47, 8.9, 4.21], [2.52, 7.94, 4.68], [0.6, 8.36, 7.76], [0.88, 7.95, 0.26], [1.75, 6.36, 7.32], [0.84, 2.48, 9.35], [3.06, 2.93, 6.92], [6.48, 6.08, 5.23], [2.95, 2.58, 3.41], [2.43, 5.95, 9.55], [1.3, 1.81, 5.89], [5.24, 3.88, 6.83], [9.03, 6.44, 3.88]]}}, "density": {"method": "It's an input.", "g_per_cm3": 2.12}, "pressure": {"method": "The static pressure at that density, in r²SCAN+rVV10 by our DFT code.", "known_error": "It was within 1.5 GPa of VASP's in 19 films. It depends on the quench, and isn't a prediction of a deposited film's stress.", "gpa": -1.8}, "thermal_conductivity": {"method": "Calculated by the harmonic theory of Allen and Feldman, in r²SCAN+rVV10 without spin, by our plane-wave PAW DFT code. That relaxed the cell's atoms again at its volume, to 0.003 eV/Å, and found its force constants by perturbation theory, at 500 eV and the k-point (¼, ¼, ¼). They were interpolated to 4×4×4 wavevectors. The long-ranged forces of the Born charges are left out in this cell, where the filled and empty levels at that k-point, which may be a defect's, lie within 0.5 eV, and the levels there are smeared by 0.05 eV. A mode's diffusivity sums its couplings to the others by the heat flux, and we gave that sum's delta function a Gaussian's standard deviation of 2 meV, which is four spacings of the lower half of the modes. The modes have Bose–Einstein statistics, and the structure is frozen at every temperature. Anharmonicity, the long free paths of sound waves, any electrons' heat and a film's interfaces are left out.", "known_error": "It failed its check, and can read far too low. For 17 films of silicon nitride, silicon and carbon at room temperature, it gave a median 0.7 of the measured value, and 0.4 to 1.0 for eight in ten. It told them apart no better than one constant does. Hydrogenated silicon came out at a third of the measured value, and a bulk diamond-like carbon at under a tenth. Three carbon films read 0.8 to 1.5 at room temperature, and 0.4 to 0.9 at 100 K.", "cautions": ["Some of these results are doubtful; see the notes after them."], "at_300_k_w_per_m_k": 0.893, "along_x_y_and_z_at_300_k_w_per_m_k": [0.778, 0.883, 1.02], "by_temperature_w_per_m_k": {"100 K": 0.355, "150 K": 0.553, "200 K": 0.702, "250 K": 0.812, "300 K": 0.893, "400 K": 1.0, "500 K": 1.06, "600 K": 1.1}, "notes_on_the_results": {"cautions": ["In this cell, halving or doubling the Gaussian changes the value at 100 K by 13%."]}}, "notes_on_the_results": {"remarks": ["1 of the 6 melts ended with crystallites or stacked layers, and is left out."]}, "run_times": ["r²SCAN+rVV10 relaxation, perturbation theory and Allen–Feldman sums in our DFT code (109 atoms): 535 s on 16 vCPUs (AMD EPYC)."]}